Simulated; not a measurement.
{"step": "cyclo[CH(SiCl2)CHCHCHCH]* → (Cp)* + SiCl2*", "abbreviations": {"Cp": "cyclopentadienyl, C5H5"}, "face": "TiSi(210)", "about": "Part of a network of reactions for the thermal atomic layer deposition of TiSi on itself. The slab was cut from the crystal at rev-vdW-DF2's lattice (a = 6.520, b = 3.632, c = 4.994 Å), and is 8.2 Å thick, with its lowest 56% of atoms held and Si outermost. In rev-vdW-DF2 it had the lowest surface energy of 38 endings of 9 low-index faces that aren't polar, each in its smallest cell, at chemical potentials midway between those of the film's equilibria with its two neighbouring solids. In rev-vdW-DF2's tests of this slab with Cl, CO and an adatom, a finer k-mesh than the energies' moved an energy of adsorption by up to 0.005 eV (0.3%), a wider cell (where the site was the same) by 0.006 eV (0.4%), and more held layers by 0.03 eV (1.6%), where the percentages are of those energies' mean size.", "method": "Plane-wave PAW DFT in our DFT code. rev-vdW-DF2 made the structures and vibrations, from starts that learned potentials proposed, and r²SCAN+rVV10, optB88-vdW and RPBE are single points on those structures. optB88-vdW is close kin to rev-vdW-DF2, so their agreement shows little, and RPBE has no dispersion, so it binds large fragments too weakly. A star marks what is adsorbed. Each fragment is alone in its cell on a clean face, where a film that grows is crowded and rough. Energies are electronic, with no zero-point energy unless they say so. The slab is Ti32Si32, with its lowest 36 atoms held, in a cell of 0.97 nm² by 25 Å, with a dipole correction. Its k-mesh is 2×2 shifted for structures and 3×3 shifted for energies, which are extrapolated from a Gaussian smearing of 0.2 eV. Each energy had a search for lower electronic states. rev-vdW-DF2's also tested for a magnet, and the other methods have spin only where it found one. Wavenumbers are with the slab held still, so by the reduced mass the stretch of a bond to one of its atoms is too low, by up to about half where that atom is much the lighter. Reactants and products are each at their lowest found, and apart, from runs that aren't among those timed here. Atoms count as bonded within 1.22 times the sum of their covalent radii plus 0.1 Å, and hollows of different stacking aren't told apart.", "search": "The learned potential PET-MAD began 18 scans and 40 guesses with the bonds half made, and refined the lowest, which it also tried at 24 other places. Another learned potential climbed from 32 copies of the lowest tops. DFT tried 3 of the lowest paths, and a lower one may exist. Moves between sites and conformers are taken to be faster than the step. One calculator jumped between all these structures, which is the likely cause of any warning on its trajectory's energy.", "known_errors": ["Against 15 barriers of small molecules on Ru, Rh, Ir and NiAl, derived from measurements (three are those of functionals that match molecular beams, one of them RPBE), the mean absolute error was 0.41 eV (46% of the mean size) in rev-vdW-DF2, 0.50 (55%) in r²SCAN+rVV10, 0.35 (39%) in optB88-vdW and 0.16 (18%) in RPBE. On average rev-vdW-DF2 put the 7 from the gas 0.56 eV (77%) too low, the 5 splittings on the surface 0.29 eV (31%) too low and the 3 recombinations 0.28 eV (22%) too high. In rev-vdW-DF2, 29 differences between them of over 0.2 eV (0.87 on average) were 58% off, and 86% had the right sign. So rev-vdW-DF2 missed our pass mark (0.2 eV and 25%, with differences under 50% off and 85% right in sign). RPBE met it. Trends between faces are barely tested. No measured case had a halogen, a precursor or a large ligand, or was on Mo or a silicide.", "A random 162 steps were searched again on PET-MAD alone, about three times as hard and from another seed. In rev-vdW-DF2 its top was over 0.1 eV lower (about 14% of a typical barrier) in 24, and that much higher in 11. Only 10 of the lower ones were converged saddles that lead to the products, and those were at most 0.5 eV lower.", "As a test of the program alone, VASP made r²SCAN+rVV10 single points on the same structures for 1099 steps of smaller fragments without spin. Its barriers differed from our DFT code's by a mean 0.004 eV (0.6% of their mean size), and by at most 0.03."], "outcome": "The top is a saddle that was converged on DFT's forces, with a negative curvature along its mode. DFT relaxations from its two sides gave the structures before and after it. Those could stop at 0.05 eV/Å, so either may be a shelf and no true minimum. The saddle's mode hardly changes the reacting Si–C distance, so it's mainly another motion, such as a turn, a slide or an approach to the slab.", "top_above_the_reactants_eV": {"rev-vdW-DF2": 0.33, "r²SCAN+rVV10": 0.4, "optB88-vdW": 0.4, "RPBE": 0.43, "range": "0.10 eV, 26% of their mean size (0.07 eV without RPBE)"}, "reaction_energy_eV": {"rev-vdW-DF2": -0.32, "r²SCAN+rVV10": -0.21, "optB88-vdW": -0.26, "RPBE": -0.28, "range": "0.11 eV, 41% of their mean size (0.11 eV without RPBE)", "signs": "agree"}, "rates": {"about": "By transition-state theory, at kT/h over the highest in free energy of the top and the two sides, with no tunnelling, diffusion or count of equivalent paths. Where two fragments meet, a constant is per site, and is to be multiplied by both coverages. The adsorbate's atoms vibrate harmonically on a rigid slab, with imaginary modes and those under 50 cm⁻¹ raised to that, which understates the entropy of what is loosely bound.", "°C": [200, 300, 400], "forward": {"rev-vdW-DF2_zero_point_change_to_the_top_eV": -0.01, "rev-vdW-DF2_prefactor_over_the_top_at_300_°C_per_s": "4.6e+11", "log10_rate_constant_per_s": {"rev-vdW-DF2": [8.3, 8.9, 9.3], "r²SCAN+rVV10": [7.6, 8.3, 8.8], "optB88-vdW": [7.6, 8.3, 8.8], "RPBE": [7.2, 8.0, 8.5], "range": [1.1, 0.9, 0.8], "range_without_RPBE": [0.7, 0.6, 0.5]}}, "backward": {"rev-vdW-DF2_zero_point_change_to_the_top_eV": -0.05, "rev-vdW-DF2_prefactor_over_the_top_at_300_°C_per_s": "6.8e+11", "log10_rate_constant_per_s": {"rev-vdW-DF2": [5.4, 6.5, 7.3], "r²SCAN+rVV10": [5.8, 6.9, 7.6], "optB88-vdW": [5.3, 6.5, 7.3], "RPBE": [4.7, 6.0, 6.8], "range": [1.1, 0.9, 0.8], "range_without_RPBE": [0.5, 0.4, 0.3]}}}, "in_rev-vdW-DF2": {"apart": {"cyclo[CH(SiCl2)CHCHCHCH]*": "Cl to 1 Ti (×2); Si to 1 Ti", "(Cp)*": "C to 1 Ti (×5)", "SiCl2*": "Cl to 1 Ti (×2); Si to 1 Si and 3 Ti"}, "along_the_path": {"before": {"eV_against_the_top_on_the_structures_mesh": -0.17, "parting_Si2–C4_Å": 1.94, "bonded": "Cl to 1 Ti; Si to 1 Si and 1 Ti; C to 1 Ti (×2); C to 2 Ti; C to 1 Si"}, "top": {"eV_against_the_top_on_the_structures_mesh": 0.0, "parting_Si2–C4_Å": 1.99, "bonded": "Cl to 1 Ti; Si to 1 Ti; C to 1 Ti (×4)"}, "after": {"eV_against_the_top_on_the_structures_mesh": -0.51, "parting_Si2–C4_Å": 3.46, "bonded": "Cl to 1 Ti; Si to 1 Si and 2 Ti; C to 1 Ti (×5)"}}, "at_the_top": {"bonds_to_the_slab_Å": {"Cl1–Ti(s)": [2.55], "Si2–Ti(s)": [2.49], "C6–Ti(s)": [2.42], "C8–Ti(s)": [2.39], "C10–Ti(s)": [2.39], "C12–Ti(s)": [2.46]}, "own_bonds_Å": {"Cl1–Si2": 2.29, "Si2–Cl3": 2.14, "Si2–C4": 1.99, "C4–C6": 1.5, "C6–C8": 1.41, "C8–C10": 1.42, "C4–C12": 1.5, "C10–C12": 1.43}, "bader_charge_e": -0.97, "bader_charges_e": {"Cl1": -0.72, "Si2": 1.39, "Cl3": -0.76, "C4": -0.56, "C6": -0.18, "C8": -0.12, "C10": -0.14, "C12": -0.2}, "work_function_eV": {"clean": 4.59, "with_it": 4.47}, "d_band_centre_of_the_bonded_atoms_when_clean_eV": 1.03, "largest_move_of_a_slab_atom_Å": 0.51, "wavenumbers_cm-1": "46 54 78 103 106 151 171 172 200 217 273 290 324 333 439 548 605 761 773 776 798 843 884 899 938 967 1029 1049 1054 1134 1231 1321 1377 1387 2825 3103 3108 3123 3128", "structure_Å": "Cl1 0.00 0.00 2.23; Si2 0.64 2.10 1.58; Cl3 2.15 2.43 3.05; C4 -0.84 3.10 2.46; H5 -0.55 2.89 3.52; C6 -2.28 2.75 2.24; H7 -2.68 1.76 2.45; C8 -3.04 3.94 2.18; H9 -4.13 4.00 2.19; C10 -2.16 5.05 2.11; H11 -2.46 6.10 2.11; C12 -0.82 4.57 2.17; H13 0.02 5.21 2.45; Ti(s) 0.37 -0.59 -0.22; Ti(s) 1.05 2.40 -0.85; Ti(s) -1.89 3.80 0.09"}}, "doubts": ["Some of these results are doubtful; see the notes after them."], "notes_on_the_results": {"doubts": ["On a rigid slab the saddle has no imaginary mode, so its lowest one is left out of the rates."]}, "run_times": ["a search for a fragment's poses with the learned potential PET-MAD (77 atoms): 592 s on 16 vCPUs (AMD EPYC).", "a search for a step's saddles with the learned potential PET-MAD (77 atoms): 351 s on 16 vCPUs (AMD EPYC).", "rev-vdW-DF2 search for a saddle and its ends in our DFT code, with the learned potential PET-MAD choosing the steps, 2 runs (77 atoms): 400 to 1,123 s each on 16 vCPUs (AMD EPYC, Intel Xeon).", "rev-vdW-DF2 relaxation of a slab in our DFT code (64 atoms): 52 s on 16 vCPUs (Intel Xeon).", "rev-vdW-DF2 single point on a slab in our DFT code, with a search for lower electronic states, 3 runs (64 to 77 atoms): 60 to 257 s each on 16 vCPUs (AMD EPYC, Intel Xeon).", "r²SCAN+rVV10 single point on a slab in our DFT code, with a search for lower electronic states, 2 runs (64 to 77 atoms): 278 to 346 s each on 16 vCPUs (Intel Xeon).", "optB88-vdW single point on a slab in our DFT code, with a search for lower electronic states, 2 runs (64 to 77 atoms): 42 to 72 s each on 16 vCPUs (AMD EPYC, Intel Xeon).", "RPBE single point on a slab in our DFT code, with a search for lower electronic states, 2 runs (64 to 77 atoms): 25 to 32 s each on 16 vCPUs (AMD EPYC, Intel Xeon).", "searches for saddles and their ends with a learned potential, and not DFT (77 atoms): 24 s on one shared H100.", "rev-vdW-DF2 force constants of an adsorbate by finite differences in our DFT code, 3 runs (77 atoms): 436 to 479 s each on 16 vCPUs (AMD EPYC, Intel Xeon)."]}